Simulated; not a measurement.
{"formula": "BaCa2Ir", "space_group": "Cmcm", "property": "one free layer's structure and bands, and the energy to peel it off the crystal", "method": {"name": "r²SCAN+rVV10", "program": "dft", "known_error": "In our tests its exfoliation energies lay within the wide scatter of measurements for three crystals and 35% under the one measurement for a fourth, and of gapless layers only graphene has been compared, whose work function it put 0.3 eV too low."}, "notes": ["The layer's values leave out spin–orbit coupling.", "The layer was relaxed with about 14 Å of vacuum between its images, keeping its symmetry, and wasn't tested for distortions or unstable vibrations. Its cell is converged to about 0.3% by its stress, with any steps made between relaxations in fixed cells.", "The space group and the ground state are the bulk crystal's, as are the sizes of the errors in the later notes, though their warnings about the method hold for the layer too."], "caution": "Some of these results are doubtful; see the notes after them.", "values": {"exfoliation_energy_meV_per_Å2": 47.0, "exfoliation_energy_meV_per_atom": 233, "layer_band_gap_eV": 0.0, "layer_states_at_fermi_level_per_eV_per_atom": 0.37, "layer_work_function_eV": 2.73, "layer_magnetic_order": "none", "layer_thickness_between_outermost_nuclei_Å": 4.85, "layer_strain_when_freed_percent": {"least": -1.9, "greatest": -0.8}, "layer_spacing_in_the_crystal_Å": 6.59, "shortest_contact_between_layers_Å": 4.14}, "structure": {"free_layer": {"layer_group_in_its_standard_setting": "pmmn", "cell": {"a": 4.134, "b": 9.343, "gamma": 90.0}, "columns": ["element", "x", "y", "height_Å"], "atoms": [["Ba", 0.75, 0.25, -2.426], ["Ba", 0.25, 0.75, 2.426], ["Ca", 0.25, 0.5766, -1.126], ["Ca", 0.25, 0.9234, -1.126], ["Ca", 0.75, 0.0766, 1.126], ["Ca", 0.75, 0.4234, 1.126], ["Ir", 0.25, 0.25, -0.266], ["Ir", 0.75, 0.75, 0.266]], "relaxed_in": "r²SCAN+rVV10"}, "bulk_crystal": {"cell": {"a": 4.215, "b": 13.174, "c": 9.417}, "sites": [["Ba", "4c", 0, 0.0773, 0.25], ["Ca", "8f", 0, 0.3386, 0.0712], ["Ir", "4c", 0, 0.7481, 0.25]], "relaxed_in": "r²SCAN+rVV10", "starting_structure": "a calculated one from the Alexandria database"}}, "ground_state": {"method": "r²SCAN+rVV10", "program": "dft", "energy_above_hull_meV_per_atom": 44, "magnetic_order": "none"}, "notes_on_the_results": {"notes": ["Those differ slightly, which adds to the error of any difference between the runs, and can by itself fail a check.", "The shortest contact between the crystal's layers is Ba–Ca, which may be partly a chemical bond, unlike those in the van der Waals crystals of our tests."]}, "run_times": {"this_property": ["r²SCAN+rVV10 single point, 8 runs (8 atoms, 780 k-points): 18 to 30 s each on 16 vCPUs (AMD EPYC), summing to 3.1 min.", "r²SCAN+rVV10 single point, 2 runs (8 atoms, cell with vacuum): 56 s (84 k-points) and 60 s (78 k-points) on 4 vCPUs (AMD EPYC).", "r²SCAN+rVV10 single point, 2 runs (8 atoms, 78 k-points, spin-polarised, cell with vacuum): 64 to 70 s each on 16 vCPUs (AMD EPYC).", "r²SCAN+rVV10 relaxation in a fixed cell, 4 runs (8 atoms, 78 k-points, cell with vacuum): from 50 s (3 steps) to 78 s (4 steps) on 16 vCPUs (AMD EPYC), summing to 4.1 min.", "r²SCAN+rVV10 single point with band energies (8 atoms, 84 k-points, bands at 84 k-points, cell with vacuum): 40 s on 16 vCPUs (AMD EPYC).", "Together these used 2.8 vCPU-hours."]}}